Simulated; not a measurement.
{"formula": "HfOS", "space_group": "P2_13", "property": "point defect", "of": {"defect": "F on O's site"}, "method": {"name": "HSE06 supercell at one k-point, with the atoms held where r²SCAN left them after a search in PBEsol, and corrected for its size", "program": "VASP 6.6.1, with our DFT code for the band gap and the permittivities, and pydefect 0.10.1 for the correction", "known_error": "Twenty donors' levels were 0.13 eV from measured ones on average, but the eight deeper than 0.1 eV were 0.3 off and the worst 1.2."}, "notes": ["Charges from +1 to −1 were calculated, in a supercell of 48 atoms whose images lie 9.8 Å apart. There, at one mean-value k-point, away from Γ, VASP relaxed seven defect structures with PBEsol, and then, with r²SCAN, the best at each charge that the defect held. A relaxation stops, often at its first step in the second functional, once it is predicted to gain under 4 meV more in the first or 8 meV in the second, and that gain is counted. One that runs out of steps may have up to 50 meV left. The size correction (after Kumagai and Oba) uses a static permittivity of 15.4.", "Only the nearest neighbours are listed, so longer bonds may be left out.", "The remaining notes are on the crystal's structure and ground state.", "The gap in r²SCAN is typically 20 to 30% too narrow, by our tests.", "With spin–orbit coupling a gap in r²SCAN is usually too narrow, so it needn't be nearer the real one than the gap without."], "caution": "Some of these results are doubtful; see the notes after them.", "values": {"host_band_gap_eV": 4.01, "stable_charges": [1, 0], "transition_levels": [{"charges": "+1/0", "above_valence_band_eV": null, "below_conduction_band_eV": null}]}, "structure": {"cell": {"a": 5.681}, "sites": [["Hf", "4a", 0.32, 0.32, 0.32], ["O", "4a", 0.9048, 0.9048, 0.9048], ["S", "4a", 0.5812, 0.5812, 0.5812]], "relaxed_in": "r²SCAN", "starting_structure": "a calculated one from the Materials Project"}, "ground_state": {"method": "r²SCAN", "program": "our DFT code", "energy_above_hull_meV_per_atom": 0, "magnetic_order": "none"}, "notes_on_the_results": {"notes": ["VASP then ran HSE06 on three of the defect's structures and on the perfect cell, with the atoms held. Those are the states that were stable in r²SCAN or might become so, and the hybrid hasn't tested any other charge. The valence-band top is the perfect cell's highest level, moved by r²SCAN's step from its k-point to the true top, and the gap of 4.0 eV is HSE06's by our DFT code. These values leave out spin–orbit coupling, which narrows the ground state's gap by 0.11 eV.", "A carrier is widely spread in the hybrid. In so small a cell its exchange with itself and the size correction then make its level too deep, so that isn't settled.", "As the Fermi level rises through the gap, the defect's charge goes from +1 to 0. (+1/0) isn't settled, and came out 3.70 eV above the valence-band top and 0.31 eV below the conduction-band bottom. No negative state was found to be stable in the gap.", "Counting from the valence-band top, the study from r²SCAN's energies, in the same gap, has (+1/0) shallow, about 0.055 eV from the conduction-band bottom by a hydrogen-like model.", "At a charge of +1, it has 3 Hf at 2.22 Å, where O had 3 Hf at 2.08 Å. At a charge of 0, with one unpaired electron and 47% of the atoms' spin on five Hf, it has 3 Hf at 2.23 Å, where O had 3 Hf at 2.08 Å.", "At a charge of 0 a carrier has a wide orbital, which in so small a cell gains up to 0.18 eV too much by exchange with itself, so it may be bound that much less.", "At a charge of −1 the extra electrons spread widely from each of the search's usual starting structures that settled in PBEsol, whose conduction band lies too low. So three distorted starting structures were relaxed again at a k-point where that band lies 0.42 eV higher. None gave a settled structure with those electrons localised in the gap. A DX centre isn't ruled out.", "HSE06 often makes so wide a gap too narrow, by a few tenths of an eV or, in the widest, by over 2 eV, so levels may lie further from one edge or both than is given, and one just inside the true gap may be missed.", "The remaining notes are on the crystal's structure and ground state.", "Learned potentials relaxed some other structures of this formula and put them higher, and DFT didn't calculate them, so one may still be lower."]}, "run_times": {"this_property": ["Our DFT code, r²SCAN single point (12 atoms, 54 k-points): 14 s on 4 vCPUs (Intel Xeon).", "Our DFT code, HSE06 single point with band energies (12 atoms, 32 k-points, bands at 2 k-points): 25 s on 16 vCPUs (AMD EPYC).", "Our DFT code, r²SCAN single point with band energies (12 atoms, 5×5×5 k-mesh, bands at 4 k-points): 9 s on 4 vCPUs (AMD EPYC).", "Our DFT code, r²SCAN DFPT Γ-point phonons, permittivity and Born charges with their ground state (12 atoms, 54 k-points, further k-points of its own for the field's response): 19 s on 16 vCPUs (AMD EPYC).", "pydefect, finite-size charge corrections, 10 runs: 2 to 3 s each on 4 vCPUs (AMD EPYC), summing to 27 s.", "Its runs, timed or not, include those on the perfect crystal, and the semilocal search for the defect's structures."]}}